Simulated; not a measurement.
{"formula": "Cu2ZnSiS4", "space_group": "Pmn2_1", "property": "point defect", "of": {"defect": "F on S's site", "site": ["S", "2a", 0, 0.3553, 0.8738]}, "method": {"name": "HSE06 supercell at one k-point, with the atoms held where r²SCAN left them after a search in PBEsol, and corrected for its size", "program": "VASP 6.6.1, with our DFT code for the band gap and the permittivities, and pydefect 0.10.1 for the correction", "known_error": "Twenty donors' levels were 0.13 eV from measured ones on average, but the eight deeper than 0.1 eV were 0.3 off and the worst 1.2."}, "notes": ["Only the nearest neighbours are listed, so longer bonds may be left out.", "The remaining notes are on the crystal's structure and ground state.", "r²SCAN puts Cu's and Ag's filled d levels too high, so such a compound's gap is typically 0.6 to 1.1 eV too narrow, and can close."], "caution": "Some of these results are doubtful; see the notes after them.", "structure": {"cell": {"a": 7.311, "b": 6.41, "c": 6.116}, "sites": [["Cu", "4b", 0.248, 0.1717, 0], ["Zn", "2a", 0, 0.3483, 0.4908], ["Si", "2a", 0, 0.6702, 0.9897], ["S", "2a", 0, 0.3553, 0.8738], ["S", "2a", 0, 0.6804, 0.3405], ["S", "4b", 0.2371, 0.8341, 0.8712]], "relaxed_in": "r²SCAN", "starting_structure": "a measured one from the Crystallography Open Database"}, "values": {"host_band_gap_eV": 2.67, "stable_charges": [1, -1], "transition_levels": [{"charges": "+1/-1", "above_valence_band_eV": 1.84, "below_conduction_band_eV": 0.83}]}, "ground_state": {"method": "r²SCAN", "program": "our DFT code", "energy_above_hull_meV_per_atom": 0, "magnetic_order": "none"}, "notes_on_the_results": {"notes": ["Charges from +1 to −1 were calculated, in a supercell of 64 atoms whose images lie 11.5 Å apart. There, at one mean-value k-point, away from Γ, VASP relaxed eleven defect structures with PBEsol, and then, with r²SCAN, the best at each charge that the defect held. A relaxation stops, often at its first step in the second functional, once it is predicted to gain under 4 meV more in the first or 8 meV in the second, and that gain is counted. One that runs out of steps may have up to 50 meV left. The size correction (after Kumagai and Oba) uses a static permittivity of 8.2 to 9.2 by axis. Of three sites it is on the one that is lowest at a charge of +1, by 0.00 and 0.14 eV in PBEsol. Its other charges were started only there, and on another site its levels may differ.", "VASP then ran HSE06 on three of the defect's structures and on the perfect cell, with the atoms held. Those are the states that were stable in r²SCAN or might become so, and the hybrid hasn't tested any other charge. The valence-band top is the perfect cell's highest level, moved by r²SCAN's step from its k-point to the true top, and the gap of 2.7 eV is HSE06's by our DFT code.", "As the Fermi level rises through the gap, the defect's charge goes from +1 to −1. (+1/−1) lies 1.84 eV above the valence-band top and 0.83 eV below the conduction-band bottom. It takes more than one electron at once (negative U), and there the charge 0 lies 0.73 eV higher.", "Counting from the valence-band top, the study from r²SCAN's energies, in the same gap, has (+1/−1) at 1.82 eV.", "At a charge of +1, it has 1 Si at 1.63 Å, where S had 1 Si at 2.14 Å, 2 Cu at 2.30 Å and 1 Zn at 2.34 Å, and lies 0.6 Å off the site. At a charge of −1, it has 1 Si at 1.73 Å, where S had 1 Si at 2.14 Å, 2 Cu at 2.30 Å and 1 Zn at 2.34 Å, and lies 1.0 Å off the site.", "HSE06 often makes so wide a gap too narrow, by a few tenths of an eV or, in the widest, by over 2 eV, so levels may lie further from one edge or both than is given, and one just inside the true gap may be missed.", "Another form of this crystal is 2 meV per atom lower, so this one may be unstable to a distortion that this supercell can't hold."]}, "run_times": {"this_property": ["Our DFT code, r²SCAN single point (16 atoms, 36 k-points): 14 s on 4 vCPUs (AMD EPYC).", "Our DFT code, HSE06 single point with band energies (16 atoms, 36 k-points, bands at 1 k-point): 91 s on 16 vCPUs (AMD EPYC).", "Our DFT code, r²SCAN single point with band energies (16 atoms, 64 k-points, bands at 4 k-points): 20 s on 4 vCPUs (AMD EPYC).", "Our DFT code, r²SCAN DFPT Γ-point phonons, permittivity and Born charges with their ground state (16 atoms, 54 k-points, 54-point k-mesh for the density and further k-points of its own for the field's response): 68 s on 16 vCPUs (AMD EPYC).", "pydefect, finite-size charge corrections, 15 runs: 2 to 3 s each on 4 vCPUs, summing to 32 s.", "Its runs, timed or not, include those on the perfect crystal, and the semilocal search for the defect's structures."]}}